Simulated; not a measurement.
{"material": "amorphous Sn₀.₈Ta₀.₂O₂.₁ on GaN", "family": "amorphous insulators on GaN and silicon carbide", "design": {"channel": "GaN", "host": "Sn", "guest": "Ta", "share": 0.2, "nitrogen": 0}, "what": "one periodic stack of amorphous Sn₀.₈Ta₀.₂O₂.₁ and GaN(0001), with two interfaces", "formula": "Ga120Sn32Ta8H18N120O93", "method": "Quenched from the melt with the learned potential PET-MAD, and partly relaxed in r²SCAN with the channel's inner planes held. The barriers use this stack's line-up, HSE06 edges for the channel, and dielectric-dependent PBE0 edges for the vibrating glass. The channel is two mirrored halves, whose backs are capped with hydrogen and face each other across a gap.", "check_against_measurements": {"summary": "Barriers for holes were compared with 18 photoemission values from three groups, mostly of simple oxides on GaN. A change of insulator within one group's values was 0.63 eV off, against 1.03 eV for predicting no change, but among the metal oxides alone it was hardly better than predicting no change. Barriers for electrons failed the same check (1.6 eV off, no better than no change), and oxynitrides, the interface's own dipole and the other properties are unchecked.", "properties": {"barrier for holes": {"bar": "missed, with an error in a change of 0.63 eV, where 0.5 was allowed and predicting no change gives 1.03", "least_change_taken_as_resolved": "0.65 eV"}}, "failed": {"barrier for electrons": "an error in a change of 1.63 eV, against a bar of 0.50 and 1.60 for predicting no change"}}, "known_limit": "Against 12 measured cases on GaN and SiC, ten of this method's conduction edges were within about 0.8 eV, as often high as low. MgO's was about 3 eV too low, and that of an oxide of Al and Ti 1.5 eV too high. So a change in the barrier for electrons between insulators was no better than predicting none.", "caveats": ["By our own rule, a cell is partly crystallised if its cations' strongest Bragg peak is over half a perfect crystal's. Glassy ones have 0.15 to 0.4 of it, and some lie between.", "The hybrid's gaps of these glasses can miss those of real films by about 2 eV either way. Silica's is 9.9 eV against a measured 8.9 (Afanas'ev and Stesmans, 2000), and MgO's barriers on GaN are 2.3 eV for holes and 0.1 for electrons, against a measured 1.2 and 2.8 (Supardan and colleagues, 2019)."], "quench_ps": 13.8, "partly_crystallised": false, "strongest_bragg_peak_of_the_cations": 0.265, "barriers_ev": {"electrons": -0.079, "holes": 0.728}, "r2scan_gap_at_one_k_point_ev": 2.067, "largest_force_left_ev_angstrom": 0.056, "structure_from_learned_potential": {"lattice_angstrom": [[9.567, 5.524, 0.0], [-9.567, 5.524, 0.0], [0.0, 0.0, 48.684]], "sites_fractional": [["Ga", 0.0022, 0.4965, 0.5759], ["Ga", 0.171, 0.8319, 0.5775], ["Ga", 0.003, 0.995, 0.5763], ["Ga", 0.1687, 0.3318, 0.5747], ["Ga", 0.3396, 0.6637, 0.5748], ["Ga", 0.3381, 0.1619, 0.577], ["Ga", 0.5041, 0.4944, 0.5751], ["Ga", 0.6723, 0.834, 0.5751], ["Ga", 0.4997, 0.9967, 0.5766], ["Ga", 0.6706, 0.3337, 0.5753], ["Ga", 0.8388, 0.6647, 0.5762], ["Ga", 0.8381, 0.164, 0.5769], ["N", 0.1704, 0.6639, 0.5641], ["N", 0.3351, 0.996, 0.5627], ["N", 0.1703, 0.1637, 0.5642], ["N", 0.3379, 0.4963, 0.5621], ["N", 0.5045, 0.8334, 0.5625], ["N", 0.5017, 0.3281, 0.5622], ["N", 0.6706, 0.6646, 0.5637], ["N", 0.8395, 0.0002, 0.5627], ["N", 0.6697, 0.1636, 0.5645], ["N", 0.8378, 0.499, 0.5622], ["N", 0.0045, 0.8307, 0.5629], ["N", 0.001, 0.3305, 0.5626], ["Ga", 0.1669, 0.6667, 0.5234], ["Ga", 0.3334, 0.9993, 0.5231], ["Ga", 0.1673, 0.1658, 0.5234], ["Ga", 0.334, 0.4996, 0.5225], ["Ga", 0.5006, 0.8338, 0.5228], ["Ga", 0.4998, 0.3322, 0.5227], ["Ga", 0.6674, 0.6664, 0.5231], ["Ga", 0.8346, 0.0006, 0.5229], ["Ga", 0.667, 0.166, 0.5236], ["Ga", 0.8339, 0.5, 0.5227], ["Ga", 0.0008, 0.833, 0.5231], ["Ga", 0.9996, 0.3329, 0.5228], ["N", 0.0, 0.5, 0.5098], ["N", 0.1667, 0.8333, 0.5098], ["N", 0.0, 0.0, 0.5098], ["N", 0.1667, 0.3333, 0.5098], ["N", 0.3333, 0.6667, 0.5098], ["N", 0.3333, 0.1667, 0.5098], ["N", 0.5, 0.5, 0.5098], ["N", 0.6667, 0.8333, 0.5098], ["N", 0.5, 0.0, 0.5098], ["N", 0.6667, 0.3333, 0.5098], ["N", 0.8333, 0.6667, 0.5098], ["N", 0.8333, 0.1667, 0.5098], ["Ga", 0.0, 0.5, 0.4696], ["Ga", 0.1667, 0.8333, 0.4696], ["Ga", 0.0, 0.0, 0.4696], ["Ga", 0.1667, 0.3333, 0.4696], ["Ga", 0.3333, 0.6667, 0.4696], ["Ga", 0.3333, 0.1667, 0.4696], ["Ga", 0.5, 0.5, 0.4696], ["Ga", 0.6667, 0.8333, 0.4696], ["Ga", 0.5, 0.0, 0.4696], ["Ga", 0.6667, 0.3333, 0.4696], ["Ga", 0.8333, 0.6667, 0.4696], ["Ga", 0.8333, 0.1667, 0.4696], ["N", 0.1667, 0.6667, 0.4565], ["N", 0.3333, 1.0, 0.4565], ["N", 0.1667, 0.1667, 0.4565], ["N", 0.3333, 0.5, 0.4565], ["N", 0.5, 0.8333, 0.4565], ["N", 0.5, 0.3333, 0.4565], ["N", 0.6667, 0.6667, 0.4565], ["N", 0.8333, 1.0, 0.4565], ["N", 0.6667, 0.1667, 0.4565], ["N", 0.8333, 0.5, 0.4565], ["N", 0.0, 0.8333, 0.4565], ["N", 1.0, 0.3333, 0.4565], ["Ga", 0.1667, 0.6667, 0.4163], ["Ga", 0.3333, 1.0, 0.4163], ["Ga", 0.1667, 0.1667, 0.4163], ["Ga", 0.3333, 0.5, 0.4163], ["Ga", 0.5, 0.8333, 0.4163], ["Ga", 0.5, 0.3333, 0.4163], ["Ga", 0.6667, 0.6667, 0.4163], ["Ga", 0.8333, 1.0, 0.4163], ["Ga", 0.6667, 0.1667, 0.4163], ["Ga", 0.8333, 0.5, 0.4163], ["Ga", 0.0, 0.8333, 0.4163], ["Ga", 1.0, 0.3333, 0.4163], ["N", 0.0, 0.5, 0.4031], ["N", 0.1667, 0.8333, 0.4031], ["N", 0.0, 0.0, 0.4031], ["N", 0.1667, 0.3333, 0.4031], ["N", 0.3333, 0.6667, 0.4031], ["N", 0.3333, 0.1667, 0.4031], ["N", 0.5, 0.5, 0.4031], ["N", 0.6667, 0.8333, 0.4031], ["N", 0.5, 0.0, 0.4031], ["N", 0.6667, 0.3333, 0.4031], ["N", 0.8333, 0.6667, 0.4031], ["N", 0.8333, 0.1667, 0.4031], ["Ga", 0.0, 0.5, 0.3629], ["Ga", 0.1667, 0.8333, 0.3629], ["Ga", 0.0, 0.0, 0.3629], ["Ga", 0.1667, 0.3333, 0.3629], ["Ga", 0.3333, 0.6667, 0.3629], ["Ga", 0.3333, 0.1667, 0.3629], ["Ga", 0.5, 0.5, 0.3629], ["Ga", 0.6667, 0.8333, 0.3629], ["Ga", 0.5, 0.0, 0.3629], ["Ga", 0.6667, 0.3333, 0.3629], ["Ga", 0.8333, 0.6667, 0.3629], ["Ga", 0.8333, 0.1667, 0.3629], ["N", 0.1667, 0.6667, 0.3498], ["N", 0.3333, 1.0, 0.3498], ["N", 0.1667, 0.1667, 0.3498], ["N", 0.3333, 0.5, 0.3498], ["N", 0.5, 0.8333, 0.3498], ["N", 0.5, 0.3333, 0.3498], ["N", 0.6667, 0.6667, 0.3498], ["N", 0.8333, 1.0, 0.3498], ["N", 0.6667, 0.1667, 0.3498], ["N", 0.8333, 0.5, 0.3498], ["N", 0.0, 0.8333, 0.3498], ["N", 1.0, 0.3333, 0.3498], ["H", 0.3333, 1.0, 0.3288], ["H", 0.1667, 0.1667, 0.3288], ["H", 0.3333, 0.5, 0.3288], ["H", 0.5, 0.8333, 0.3288], ["H", 0.6667, 0.6667, 0.3288], ["H", 0.6667, 0.1667, 0.3288], ["H", 0.8333, 0.5, 0.3288], ["H", 0.0, 0.8333, 0.3288], ["H", 1.0, 0.3333, 0.3288], ["Ga", 0.9965, 0.5032, 0.0011], ["Ga", 0.1639, 0.8365, 0.0002], ["Ga", 0.9956, 0.0022, 0.0025], ["Ga", 0.1677, 0.3393, 0.9988], ["Ga", 0.3289, 0.6751, 0.9985], ["Ga", 0.3325, 0.17, 0.001], ["Ga", 0.4988, 0.5047, 0.0032], ["Ga", 0.6654, 0.8349, 0.9992], ["Ga", 0.5027, 0.005, 0.9982], ["Ga", 0.6657, 0.3356, 0.9994], ["Ga", 0.8303, 0.6677, 0.0], ["Ga", 0.8334, 0.1685, 0.999], ["N", 0.162, 0.6698, 0.0135], ["N", 0.3334, 0.0024, 0.0127], ["N", 0.165, 0.1719, 0.0135], ["N", 0.3286, 0.5077, 0.0131], ["N", 0.4983, 0.8361, 0.0123], ["N", 0.5, 0.3347, 0.0137], ["N", 0.6661, 0.6707, 0.0139], ["N", 0.8294, 0.0033, 0.0136], ["N", 0.6696, 0.1709, 0.0127], ["N", 0.83, 0.5008, 0.0138], ["N", 0.9977, 0.8355, 0.0137], ["N", 0.9992, 0.3351, 0.0122], ["Ga", 0.1666, 0.6672, 0.0533], ["Ga", 0.3338, 0.0, 0.0528], ["Ga", 0.1667, 0.1679, 0.0534], ["Ga", 0.3318, 0.5013, 0.0531], ["Ga", 0.4996, 0.8335, 0.0524], ["Ga", 0.5007, 0.333, 0.0535], ["Ga", 0.6674, 0.668, 0.0535], ["Ga", 0.8322, 0.0005, 0.0534], ["Ga", 0.6672, 0.1672, 0.0528], ["Ga", 0.8326, 0.4998, 0.0534], ["Ga", 0.9999, 0.833, 0.0534], ["Ga", 0.9998, 0.333, 0.0528], ["N", 0.0, 0.5, 0.0665], ["N", 0.1667, 0.8333, 0.0665], ["N", 0.0, 0.0, 0.0665], ["N", 0.1667, 0.3333, 0.0665], ["N", 0.3333, 0.6667, 0.0665], ["N", 0.3333, 0.1667, 0.0665], ["N", 0.5, 0.5, 0.0665], ["N", 0.6667, 0.8333, 0.0665], ["N", 0.5, 0.0, 0.0665], ["N", 0.6667, 0.3333, 0.0665], ["N", 0.8333, 0.6667, 0.0665], ["N", 0.8333, 0.1667, 0.0665], ["Ga", 0.0, 0.5, 0.1067], ["Ga", 0.1667, 0.8333, 0.1067], ["Ga", 0.0, 0.0, 0.1067], ["Ga", 0.1667, 0.3333, 0.1067], ["Ga", 0.3333, 0.6667, 0.1067], ["Ga", 0.3333, 0.1667, 0.1067], ["Ga", 0.5, 0.5, 0.1067], ["Ga", 0.6667, 0.8333, 0.1067], ["Ga", 0.5, 0.0, 0.1067], ["Ga", 0.6667, 0.3333, 0.1067], ["Ga", 0.8333, 0.6667, 0.1067], ["Ga", 0.8333, 0.1667, 0.1067], ["N", 0.1667, 0.6667, 0.1198], ["N", 0.3333, 1.0, 0.1198], ["N", 0.1667, 0.1667, 0.1198], ["N", 0.3333, 0.5, 0.1198], ["N", 0.5, 0.8333, 0.1198], ["N", 0.5, 0.3333, 0.1198], ["N", 0.6667, 0.6667, 0.1198], ["N", 0.8333, 1.0, 0.1198], ["N", 0.6667, 0.1667, 0.1198], ["N", 0.8333, 0.5, 0.1198], ["N", 0.0, 0.8333, 0.1198], ["N", 1.0, 0.3333, 0.1198], ["Ga", 0.1667, 0.6667, 0.16], ["Ga", 0.3333, 1.0, 0.16], ["Ga", 0.1667, 0.1667, 0.16], ["Ga", 0.3333, 0.5, 0.16], ["Ga", 0.5, 0.8333, 0.16], ["Ga", 0.5, 0.3333, 0.16], ["Ga", 0.6667, 0.6667, 0.16], ["Ga", 0.8333, 1.0, 0.16], ["Ga", 0.6667, 0.1667, 0.16], ["Ga", 0.8333, 0.5, 0.16], ["Ga", 0.0, 0.8333, 0.16], ["Ga", 1.0, 0.3333, 0.16], ["N", 0.0, 0.5, 0.1732], ["N", 0.1667, 0.8333, 0.1732], ["N", 0.0, 0.0, 0.1732], ["N", 0.1667, 0.3333, 0.1732], ["N", 0.3333, 0.6667, 0.1732], ["N", 0.3333, 0.1667, 0.1732], ["N", 0.5, 0.5, 0.1732], ["N", 0.6667, 0.8333, 0.1732], ["N", 0.5, 0.0, 0.1732], ["N", 0.6667, 0.3333, 0.1732], ["N", 0.8333, 0.6667, 0.1732], ["N", 0.8333, 0.1667, 0.1732], ["Ga", 0.0, 0.5, 0.2134], ["Ga", 0.1667, 0.8333, 0.2134], ["Ga", 0.0, 0.0, 0.2134], ["Ga", 0.1667, 0.3333, 0.2134], ["Ga", 0.3333, 0.6667, 0.2134], ["Ga", 0.3333, 0.1667, 0.2134], ["Ga", 0.5, 0.5, 0.2134], ["Ga", 0.6667, 0.8333, 0.2134], ["Ga", 0.5, 0.0, 0.2134], ["Ga", 0.6667, 0.3333, 0.2134], ["Ga", 0.8333, 0.6667, 0.2134], ["Ga", 0.8333, 0.1667, 0.2134], ["N", 0.1667, 0.6667, 0.2265], ["N", 0.3333, 1.0, 0.2265], ["N", 0.1667, 0.1667, 0.2265], ["N", 0.3333, 0.5, 0.2265], ["N", 0.5, 0.8333, 0.2265], ["N", 0.5, 0.3333, 0.2265], ["N", 0.6667, 0.6667, 0.2265], ["N", 0.8333, 1.0, 0.2265], ["N", 0.6667, 0.1667, 0.2265], ["N", 0.8333, 0.5, 0.2265], ["N", 0.0, 0.8333, 0.2265], ["N", 1.0, 0.3333, 0.2265], ["H", 0.3333, 1.0, 0.2475], ["H", 0.1667, 0.1667, 0.2475], ["H", 0.3333, 0.5, 0.2475], ["H", 0.5, 0.8333, 0.2475], ["H", 0.6667, 0.6667, 0.2475], ["H", 0.6667, 0.1667, 0.2475], ["H", 0.8333, 0.5, 0.2475], ["H", 0.0, 0.8333, 0.2475], ["H", 1.0, 0.3333, 0.2475], ["O", 0.0789, 0.4751, 0.8598], ["O", 0.8545, 0.4393, 0.7145], ["O", 0.7027, 0.1341, 0.7028], ["O", 0.187, 0.629, 0.7136], ["O", 0.2051, 0.9265, 0.9138], ["O", 0.6556, 0.9396, 0.7534], ["Ta", 0.8454, 0.502, 0.6381], ["O", 0.8304, 0.3484, 0.9202], ["O", 0.4929, 0.1445, 0.9113], ["O", 0.9872, 0.9675, 0.6142], ["Sn", 0.8061, 0.9753, 0.9377], ["O", 0.97, 0.6504, 0.6594], ["O", 0.4852, 0.0606, 0.7545], ["O", 0.6798, 0.3666, 0.6123], ["Sn", 0.1198, 0.3702, 0.7959], ["Ta", 0.214, 0.7501, 0.9329], ["Sn", 0.0279, 0.4451, 0.7245], ["O", 0.4366, 0.3053, 0.7512], ["Sn", 0.2219, 0.4904, 0.8864], ["O", 0.1722, 0.3627, 0.6121], ["O", 0.1998, 0.0672, 0.8718], ["O", 0.6815, 0.0214, 0.9134], ["Sn", 0.5233, 0.8521, 0.884], ["O", 0.9804, 0.4719, 0.6141], ["O", 0.9507, 0.0721, 0.8574], ["Sn", 0.5178, 0.831, 0.6348], ["O", 0.8849, 0.8028, 0.8656], ["Sn", 0.829, 0.5184, 0.9397], ["O", 0.3444, 0.6754, 0.8666], ["O", 0.8683, 0.1661, 0.615], ["O", 0.1187, 0.7488, 0.8614], ["O", 0.9821, 0.5406, 0.8164], ["Sn", 0.8853, 0.3791, 0.8447], ["O", 0.2474, 0.045, 0.7652], ["O", 0.6812, 0.4396, 0.6612], ["O", 0.0554, 0.2911, 0.9034], ["O", 0.8443, 0.512, 0.8657], ["O", 0.3673, 0.4962, 0.9133], ["O", 0.2556, 0.5397, 0.8146], ["O", 0.1567, 0.5575, 0.9192], ["O", 0.8489, 0.1709, 0.9581], ["Sn", 0.5566, 0.9799, 0.7242], ["Ta", 0.5713, 0.1643, 0.8359], ["O", 0.7352, 0.7029, 0.8197], ["O", 0.4081, 0.1473, 0.8107], ["Sn", 0.1352, 0.0106, 0.942], ["O", 0.6838, 0.9388, 0.6623], ["O", 0.8611, 0.3535, 0.6586], ["Sn", 0.5042, 0.3109, 0.6377], ["Sn", 0.8559, 0.4218, 0.7841], ["O", 0.527, 0.5107, 0.8641], ["O", 0.4601, 0.4751, 0.9671], ["O", 0.4921, 0.6573, 0.6591], ["O", 0.392, 0.982, 0.7059], ["Sn", 0.3334, 0.6496, 0.6893], ["Ta", 0.3539, 0.0431, 0.8869], ["O", 0.5217, 0.792, 0.7061], ["O", 0.6867, 0.8622, 0.6126], ["O", 0.1761, 0.8429, 0.6151], ["O", 0.3042, 0.1758, 0.9636], ["O", 0.3485, 0.3351, 0.6573], ["Sn", 0.3841, 0.3395, 0.8427], ["Sn", 0.0142, 0.3363, 0.6391], ["Sn", 0.1897, 0.6567, 0.8334], ["Sn", 0.6462, 0.5797, 0.7896], ["Sn", 0.8612, 0.0072, 0.6387], ["O", 0.6774, 0.338, 0.9611], ["O", 0.2559, 0.8056, 0.8054], ["Sn", 0.652, 0.1683, 0.9358], ["O", 0.9806, 0.0012, 0.9646], ["O", 0.6819, 0.6251, 0.7034], ["O", 0.5131, 0.3883, 0.9206], ["O", 0.603, 0.7434, 0.9038], ["O", 0.2981, 0.7151, 0.9625], ["Sn", 0.8042, 0.8871, 0.8381], ["O", 0.178, 0.9689, 0.6617], ["O", 0.5113, 0.1596, 0.6589], ["O", 0.3588, 0.4779, 0.7054], ["O", 0.201, 0.4803, 0.661], ["O", 0.7583, 0.5957, 0.9075], ["Sn", 0.3057, 0.2365, 0.7829], ["Sn", 0.0123, 0.3629, 0.9382], ["Sn", 0.017, 0.8308, 0.6403], ["O", 0.77, 0.527, 0.7704], ["O", 0.5211, 0.0295, 0.9617], ["O", 0.3645, 0.15, 0.614], ["Sn", 0.7003, 0.3002, 0.6908], ["O", 0.3698, 0.8478, 0.909], ["Ta", 0.3513, 0.3526, 0.9401], ["O", 0.1798, 0.2984, 0.7656], ["O", 0.363, 0.8115, 0.6597], ["O", 0.9634, 0.9988, 0.9129], ["O", 0.2219, 0.1859, 0.918], ["Sn", 0.1992, 0.284, 0.6895], ["O", 0.0465, 0.2995, 0.7066], ["O", 0.5374, 0.3102, 0.7072], ["O", 0.1681, 0.3499, 0.9596], ["O", 0.8362, 0.9865, 0.8025], ["O", 0.7751, 0.2396, 0.7646], ["O", 0.6411, 0.8911, 0.8522], ["O", 0.7057, 0.3317, 0.8176], ["O", 0.4488, 0.9847, 0.8621], ["Ta", 0.0847, 0.141, 0.8838], ["O", 0.493, 0.4657, 0.6131], ["Sn", 0.3689, 0.1242, 0.727], ["O", 0.9246, 0.2788, 0.8118], ["Sn", 0.3669, 0.9805, 0.7874], ["O", 0.0099, 0.6737, 0.9177], ["O", 0.569, 0.0362, 0.8083], ["Sn", 0.6735, 0.7711, 0.6839], ["O", 0.0254, 0.1792, 0.6581], ["O", 0.6722, 0.8363, 0.9621], ["O", 0.2128, 0.2474, 0.8178], ["O", 0.723, 0.2037, 0.8595], ["O", 0.5553, 0.6, 0.7572], ["Sn", 0.7403, 0.0703, 0.7844], ["Sn", 0.5243, 0.4761, 0.7255], ["O", 0.2196, 0.1448, 0.7092], ["Ta", 0.9476, 0.688, 0.8793], ["O", 0.8585, 0.8481, 0.6614], ["Sn", 0.3429, 0.9812, 0.6442], ["O", 0.4763, 0.4139, 0.8061], ["O", 0.8226, 0.6564, 0.9633], ["O", 0.4614, 0.2237, 0.8608], ["O", 0.0424, 0.4641, 0.7655], ["O", 0.3809, 0.6596, 0.6115], ["O", 0.8656, 0.6605, 0.6136], ["O", 0.2371, 0.3286, 0.8691], ["Sn", 0.3489, 0.4885, 0.6342], ["O", 0.1569, 0.8526, 0.9619], ["Ta", 0.5744, 0.5615, 0.8998], ["O", 0.9878, 0.4999, 0.9629], ["O", 0.4813, 0.9695, 0.6146]]}, "structure_after_r2scan": {"lattice_angstrom": [[9.567, 5.524, 0.0], [-9.567, 5.524, 0.0], [0.0, 0.0, 48.684]], "sites_fractional": [["Ga", 0.0015, 0.4961, 0.5759], ["Ga", 0.1706, 0.8318, 0.5775], ["Ga", 0.0026, 0.9948, 0.5764], ["Ga", 0.1682, 0.3318, 0.5748], ["Ga", 0.3391, 0.6634, 0.5748], ["Ga", 0.3376, 0.1616, 0.577], ["Ga", 0.5034, 0.4941, 0.5752], ["Ga", 0.6717, 0.8338, 0.5752], ["Ga", 0.4994, 0.9963, 0.5768], ["Ga", 0.6701, 0.3335, 0.5753], ["Ga", 0.8383, 0.6645, 0.5762], ["Ga", 0.8377, 0.1636, 0.5769], ["N", 0.1701, 0.6636, 0.5641], ["N", 0.3352, 0.9959, 0.5628], ["N", 0.1699, 0.1636, 0.5643], ["N", 0.3374, 0.4962, 0.5622], ["N", 0.504, 0.833, 0.5626], ["N", 0.5015, 0.3282, 0.5623], ["N", 0.6701, 0.6645, 0.5638], ["N", 0.8391, 0.9997, 0.5627], ["N", 0.6694, 0.1636, 0.5646], ["N", 0.8376, 0.4989, 0.5623], ["N", 0.0042, 0.8306, 0.563], ["N", 0.0007, 0.3303, 0.5626], ["Ga", 0.1668, 0.6667, 0.5234], ["Ga", 0.3335, 0.9994, 0.5232], ["Ga", 0.1673, 0.1659, 0.5235], ["Ga", 0.334, 0.4996, 0.5225], ["Ga", 0.5006, 0.8339, 0.5228], ["Ga", 0.4997, 0.3322, 0.5227], ["Ga", 0.6674, 0.6664, 0.5232], ["Ga", 0.8346, 0.0005, 0.5229], ["Ga", 0.6669, 0.166, 0.5236], ["Ga", 0.834, 0.5002, 0.5227], ["Ga", 0.0008, 0.8331, 0.5232], ["Ga", 0.9996, 0.3329, 0.5228], ["N", 0.0, 0.5, 0.5098], ["N", 0.1667, 0.8333, 0.5098], ["N", 0.0, 0.0, 0.5098], ["N", 0.1667, 0.3333, 0.5098], ["N", 0.3333, 0.6667, 0.5098], ["N", 0.3333, 0.1667, 0.5098], ["N", 0.5, 0.5, 0.5098], ["N", 0.6667, 0.8333, 0.5098], ["N", 0.5, 0.0, 0.5098], ["N", 0.6667, 0.3333, 0.5098], ["N", 0.8333, 0.6667, 0.5098], ["N", 0.8333, 0.1667, 0.5098], ["Ga", 0.0, 0.5, 0.4696], ["Ga", 0.1667, 0.8333, 0.4696], ["Ga", 0.0, 0.0, 0.4696], ["Ga", 0.1667, 0.3333, 0.4696], ["Ga", 0.3333, 0.6667, 0.4696], ["Ga", 0.3333, 0.1667, 0.4696], ["Ga", 0.5, 0.5, 0.4696], ["Ga", 0.6667, 0.8333, 0.4696], ["Ga", 0.5, 0.0, 0.4696], ["Ga", 0.6667, 0.3333, 0.4696], ["Ga", 0.8333, 0.6667, 0.4696], ["Ga", 0.8333, 0.1667, 0.4696], ["N", 0.1667, 0.6667, 0.4565], ["N", 0.3333, 1.0, 0.4565], ["N", 0.1667, 0.1667, 0.4565], ["N", 0.3333, 0.5, 0.4565], ["N", 0.5, 0.8333, 0.4565], ["N", 0.5, 0.3333, 0.4565], ["N", 0.6667, 0.6667, 0.4565], ["N", 0.8333, 1.0, 0.4565], ["N", 0.6667, 0.1667, 0.4565], ["N", 0.8333, 0.5, 0.4565], ["N", 0.0, 0.8333, 0.4565], ["N", 1.0, 0.3333, 0.4565], ["Ga", 0.1667, 0.6667, 0.4163], ["Ga", 0.3333, 1.0, 0.4163], ["Ga", 0.1667, 0.1667, 0.4163], ["Ga", 0.3333, 0.5, 0.4163], ["Ga", 0.5, 0.8333, 0.4163], ["Ga", 0.5, 0.3333, 0.4163], ["Ga", 0.6667, 0.6667, 0.4163], ["Ga", 0.8333, 1.0, 0.4163], ["Ga", 0.6667, 0.1667, 0.4163], ["Ga", 0.8333, 0.5, 0.4163], ["Ga", 0.0, 0.8333, 0.4163], ["Ga", 1.0, 0.3333, 0.4163], ["N", 0.0, 0.5, 0.4031], ["N", 0.1667, 0.8333, 0.4031], ["N", 0.0, 0.0, 0.4031], ["N", 0.1667, 0.3333, 0.4031], ["N", 0.3333, 0.6667, 0.4031], ["N", 0.3333, 0.1667, 0.4031], ["N", 0.5, 0.5, 0.4031], ["N", 0.6667, 0.8333, 0.4031], ["N", 0.5, 0.0, 0.4031], ["N", 0.6667, 0.3333, 0.4031], ["N", 0.8333, 0.6667, 0.4031], ["N", 0.8333, 0.1667, 0.4031], ["Ga", 0.0, 0.5, 0.3629], ["Ga", 0.1667, 0.8333, 0.3629], ["Ga", 0.0, 0.0, 0.3629], ["Ga", 0.1667, 0.3333, 0.3629], ["Ga", 0.3333, 0.6667, 0.3629], ["Ga", 0.3333, 0.1667, 0.3629], ["Ga", 0.5, 0.5, 0.3629], ["Ga", 0.6667, 0.8333, 0.3629], ["Ga", 0.5, 0.0, 0.3629], ["Ga", 0.6667, 0.3333, 0.3629], ["Ga", 0.8333, 0.6667, 0.3629], ["Ga", 0.8333, 0.1667, 0.3629], ["N", 0.1667, 0.6667, 0.3498], ["N", 0.3333, 1.0, 0.3498], ["N", 0.1667, 0.1667, 0.3498], ["N", 0.3333, 0.5, 0.3498], ["N", 0.5, 0.8333, 0.3498], ["N", 0.5, 0.3333, 0.3498], ["N", 0.6667, 0.6667, 0.3498], ["N", 0.8333, 1.0, 0.3498], ["N", 0.6667, 0.1667, 0.3498], ["N", 0.8333, 0.5, 0.3498], ["N", 0.0, 0.8333, 0.3498], ["N", 1.0, 0.3333, 0.3498], ["H", 0.3333, 1.0, 0.3288], ["H", 0.1667, 0.1667, 0.3288], ["H", 0.3333, 0.5, 0.3288], ["H", 0.5, 0.8333, 0.3288], ["H", 0.6667, 0.6667, 0.3288], ["H", 0.6667, 0.1667, 0.3288], ["H", 0.8333, 0.5, 0.3288], ["H", 0.0, 0.8333, 0.3288], ["H", 1.0, 0.3333, 0.3288], ["Ga", 0.9943, 0.5021, 0.0011], ["Ga", 0.1619, 0.8354, 0.0005], ["Ga", 0.9937, 0.0014, 0.0025], ["Ga", 0.1655, 0.3385, 0.999], ["Ga", 0.3269, 0.6746, 0.9983], ["Ga", 0.3305, 0.1689, 0.0011], ["Ga", 0.4963, 0.5031, 0.0031], ["Ga", 0.663, 0.8339, 0.9994], ["Ga", 0.5003, 0.0045, 0.9984], ["Ga", 0.6636, 0.3347, 0.9996], ["Ga", 0.8286, 0.667, 0.0001], ["Ga", 0.8313, 0.1674, 0.9992], ["N", 0.1603, 0.6689, 0.0134], ["N", 0.3314, 0.0016, 0.0128], ["N", 0.1632, 0.1714, 0.0135], ["N", 0.3267, 0.5073, 0.013], ["N", 0.4961, 0.8355, 0.0122], ["N", 0.498, 0.3336, 0.0138], ["N", 0.6637, 0.6694, 0.0138], ["N", 0.8276, 0.0024, 0.0136], ["N", 0.6679, 0.1701, 0.0127], ["N", 0.8283, 0.4999, 0.0138], ["N", 0.9959, 0.8349, 0.0137], ["N", 0.9973, 0.3344, 0.0122], ["Ga", 0.1663, 0.6671, 0.0533], ["Ga", 0.3336, 0.0, 0.0529], ["Ga", 0.1665, 0.1679, 0.0534], ["Ga", 0.3315, 0.5013, 0.0531], ["Ga", 0.4993, 0.8335, 0.0525], ["Ga", 0.5004, 0.3329, 0.0536], ["Ga", 0.667, 0.6677, 0.0535], ["Ga", 0.8319, 0.0003, 0.0535], ["Ga", 0.667, 0.1671, 0.0528], ["Ga", 0.8323, 0.4998, 0.0534], ["Ga", 0.9996, 0.8329, 0.0535], ["Ga", 0.9996, 0.333, 0.0529], ["N", 0.0, 0.5, 0.0665], ["N", 0.1667, 0.8333, 0.0665], ["N", 0.0, 0.0, 0.0665], ["N", 0.1667, 0.3333, 0.0665], ["N", 0.3333, 0.6667, 0.0665], ["N", 0.3333, 0.1667, 0.0665], ["N", 0.5, 0.5, 0.0665], ["N", 0.6667, 0.8333, 0.0665], ["N", 0.5, 0.0, 0.0665], ["N", 0.6667, 0.3333, 0.0665], ["N", 0.8333, 0.6667, 0.0665], ["N", 0.8333, 0.1667, 0.0665], ["Ga", 0.0, 0.5, 0.1067], ["Ga", 0.1667, 0.8333, 0.1067], ["Ga", 0.0, 0.0, 0.1067], ["Ga", 0.1667, 0.3333, 0.1067], ["Ga", 0.3333, 0.6667, 0.1067], ["Ga", 0.3333, 0.1667, 0.1067], ["Ga", 0.5, 0.5, 0.1067], ["Ga", 0.6667, 0.8333, 0.1067], ["Ga", 0.5, 0.0, 0.1067], ["Ga", 0.6667, 0.3333, 0.1067], ["Ga", 0.8333, 0.6667, 0.1067], ["Ga", 0.8333, 0.1667, 0.1067], ["N", 0.1667, 0.6667, 0.1198], ["N", 0.3333, 1.0, 0.1198], ["N", 0.1667, 0.1667, 0.1198], ["N", 0.3333, 0.5, 0.1198], ["N", 0.5, 0.8333, 0.1198], ["N", 0.5, 0.3333, 0.1198], ["N", 0.6667, 0.6667, 0.1198], ["N", 0.8333, 1.0, 0.1198], ["N", 0.6667, 0.1667, 0.1198], ["N", 0.8333, 0.5, 0.1198], ["N", 0.0, 0.8333, 0.1198], ["N", 1.0, 0.3333, 0.1198], ["Ga", 0.1667, 0.6667, 0.16], ["Ga", 0.3333, 1.0, 0.16], ["Ga", 0.1667, 0.1667, 0.16], ["Ga", 0.3333, 0.5, 0.16], ["Ga", 0.5, 0.8333, 0.16], ["Ga", 0.5, 0.3333, 0.16], ["Ga", 0.6667, 0.6667, 0.16], ["Ga", 0.8333, 1.0, 0.16], ["Ga", 0.6667, 0.1667, 0.16], ["Ga", 0.8333, 0.5, 0.16], ["Ga", 0.0, 0.8333, 0.16], ["Ga", 1.0, 0.3333, 0.16], ["N", 0.0, 0.5, 0.1732], ["N", 0.1667, 0.8333, 0.1732], ["N", 0.0, 0.0, 0.1732], ["N", 0.1667, 0.3333, 0.1732], ["N", 0.3333, 0.6667, 0.1732], ["N", 0.3333, 0.1667, 0.1732], ["N", 0.5, 0.5, 0.1732], ["N", 0.6667, 0.8333, 0.1732], ["N", 0.5, 0.0, 0.1732], ["N", 0.6667, 0.3333, 0.1732], ["N", 0.8333, 0.6667, 0.1732], ["N", 0.8333, 0.1667, 0.1732], ["Ga", 0.0, 0.5, 0.2134], ["Ga", 0.1667, 0.8333, 0.2134], ["Ga", 0.0, 0.0, 0.2134], ["Ga", 0.1667, 0.3333, 0.2134], ["Ga", 0.3333, 0.6667, 0.2134], ["Ga", 0.3333, 0.1667, 0.2134], ["Ga", 0.5, 0.5, 0.2134], ["Ga", 0.6667, 0.8333, 0.2134], ["Ga", 0.5, 0.0, 0.2134], ["Ga", 0.6667, 0.3333, 0.2134], ["Ga", 0.8333, 0.6667, 0.2134], ["Ga", 0.8333, 0.1667, 0.2134], ["N", 0.1667, 0.6667, 0.2265], ["N", 0.3333, 1.0, 0.2265], ["N", 0.1667, 0.1667, 0.2265], ["N", 0.3333, 0.5, 0.2265], ["N", 0.5, 0.8333, 0.2265], ["N", 0.5, 0.3333, 0.2265], ["N", 0.6667, 0.6667, 0.2265], ["N", 0.8333, 1.0, 0.2265], ["N", 0.6667, 0.1667, 0.2265], ["N", 0.8333, 0.5, 0.2265], ["N", 0.0, 0.8333, 0.2265], ["N", 1.0, 0.3333, 0.2265], ["H", 0.3333, 1.0, 0.2475], ["H", 0.1667, 0.1667, 0.2475], ["H", 0.3333, 0.5, 0.2475], ["H", 0.5, 0.8333, 0.2475], ["H", 0.6667, 0.6667, 0.2475], ["H", 0.6667, 0.1667, 0.2475], ["H", 0.8333, 0.5, 0.2475], ["H", 0.0, 0.8333, 0.2475], ["H", 1.0, 0.3333, 0.2475], ["O", 0.0672, 0.466, 0.8595], ["O", 0.849, 0.4363, 0.7143], ["O", 0.6974, 0.1314, 0.7025], ["O", 0.1833, 0.625, 0.7137], ["O", 0.1937, 0.9183, 0.9141], ["O", 0.6481, 0.9353, 0.7528], ["Ta", 0.8427, 0.5009, 0.6381], ["O", 0.8224, 0.343, 0.9202], ["O", 0.4811, 0.1378, 0.9114], ["O", 0.9857, 0.9671, 0.6144], ["Sn", 0.7983, 0.973, 0.9377], ["O", 0.9684, 0.6496, 0.6592], ["O", 0.4725, 0.0511, 0.7544], ["O", 0.6775, 0.3669, 0.6123], ["Sn", 0.11, 0.3638, 0.7958], ["Ta", 0.2053, 0.7436, 0.9329], ["Sn", 0.0222, 0.4425, 0.7245], ["O", 0.4268, 0.3007, 0.7512], ["Sn", 0.2112, 0.4829, 0.886], ["O", 0.1707, 0.3632, 0.6122], ["O", 0.1897, 0.0588, 0.8725], ["O", 0.6724, 0.0169, 0.9137], ["Sn", 0.5112, 0.8428, 0.8834], ["O", 0.9779, 0.4706, 0.614], ["O", 0.9413, 0.0629, 0.8571], ["Sn", 0.5161, 0.8295, 0.6349], ["O", 0.871, 0.7938, 0.8658], ["Sn", 0.8207, 0.5135, 0.9397], ["O", 0.3325, 0.6674, 0.8662], ["O", 0.8678, 0.1649, 0.615], ["O", 0.1076, 0.7407, 0.8618], ["O", 0.9705, 0.5348, 0.8161], ["Sn", 0.8736, 0.3728, 0.8444], ["O", 0.2367, 0.0396, 0.7649], ["O", 0.6788, 0.4378, 0.6614], ["O", 0.0465, 0.2854, 0.9035], ["O", 0.8337, 0.5053, 0.8657], ["O", 0.3577, 0.4887, 0.9129], ["O", 0.2446, 0.5358, 0.8138], ["O", 0.149, 0.552, 0.919], ["O", 0.844, 0.1675, 0.9584], ["Sn", 0.5502, 0.9776, 0.7238], ["Ta", 0.5599, 0.1552, 0.8359], ["O", 0.7259, 0.6972, 0.8193], ["O", 0.3978, 0.1418, 0.8102], ["Sn", 0.1301, 0.0059, 0.9425], ["O", 0.6818, 0.9378, 0.6625], ["O", 0.859, 0.3523, 0.6585], ["Sn", 0.5013, 0.3103, 0.6378], ["Sn", 0.844, 0.4127, 0.7839], ["O", 0.515, 0.5006, 0.8639], ["O", 0.4518, 0.468, 0.9673], ["O", 0.4911, 0.6559, 0.659], ["O", 0.3876, 0.982, 0.7051], ["Sn", 0.3299, 0.647, 0.6893], ["Ta", 0.3434, 0.0322, 0.8872], ["O", 0.5171, 0.7897, 0.7061], ["O", 0.6855, 0.863, 0.6127], ["O", 0.1752, 0.843, 0.6151], ["O", 0.2992, 0.1708, 0.9636], ["O", 0.3456, 0.334, 0.6573], ["Sn", 0.372, 0.3292, 0.8427], ["Sn", 0.0118, 0.3353, 0.639], ["Sn", 0.176, 0.6488, 0.8334], ["Sn", 0.6351, 0.5717, 0.7897], ["Sn", 0.859, 0.0057, 0.6388], ["O", 0.6715, 0.3349, 0.9612], ["O", 0.2431, 0.8021, 0.8061], ["Sn", 0.6435, 0.1647, 0.9355], ["O", 0.9761, 0.9975, 0.9645], ["O", 0.6755, 0.6221, 0.7033], ["O", 0.5047, 0.3841, 0.9207], ["O", 0.59, 0.736, 0.9035], ["O", 0.2932, 0.7104, 0.9621], ["Sn", 0.7942, 0.8802, 0.8379], ["O", 0.1764, 0.9672, 0.6619], ["O", 0.51, 0.1592, 0.6587], ["O", 0.3538, 0.4749, 0.7054], ["O", 0.1985, 0.4799, 0.6609], ["O", 0.7485, 0.5891, 0.9077], ["Sn", 0.296, 0.2309, 0.7829], ["Sn", 0.0045, 0.3578, 0.9382], ["Sn", 0.0157, 0.83, 0.6403], ["O", 0.756, 0.5163, 0.7705], ["O", 0.5147, 0.028, 0.9618], ["O", 0.3637, 0.1498, 0.614], ["Sn", 0.6949, 0.2974, 0.6906], ["O", 0.3596, 0.8449, 0.9082], ["Ta", 0.342, 0.347, 0.9403], ["O", 0.1714, 0.2937, 0.7656], ["O", 0.3605, 0.8093, 0.6598], ["O", 0.9517, 0.9928, 0.9127], ["O", 0.2108, 0.1792, 0.9185], ["Sn", 0.1945, 0.2818, 0.6894], ["O", 0.0429, 0.2968, 0.7071], ["O", 0.5331, 0.3076, 0.7076], ["O", 0.1619, 0.3472, 0.9597], ["O", 0.8255, 0.9802, 0.8024], ["O", 0.7626, 0.2309, 0.7646], ["O", 0.63, 0.883, 0.8517], ["O", 0.6951, 0.3237, 0.8175], ["O", 0.4419, 0.9778, 0.8621], ["Ta", 0.0734, 0.1328, 0.8839], ["O", 0.4909, 0.4653, 0.6132], ["Sn", 0.3619, 0.1208, 0.7271], ["O", 0.9152, 0.2731, 0.8115], ["Sn", 0.3539, 0.9741, 0.7872], ["O", 0.0004, 0.6669, 0.9179], ["O", 0.5554, 0.0274, 0.8079], ["Sn", 0.6709, 0.77, 0.6841], ["O", 0.0225, 0.1785, 0.6583], ["O", 0.6671, 0.8338, 0.9622], ["O", 0.2008, 0.2395, 0.8177], ["O", 0.7133, 0.1968, 0.8592], ["O", 0.5479, 0.5962, 0.7571], ["Sn", 0.7281, 0.062, 0.7843], ["Sn", 0.5185, 0.4726, 0.7256], ["O", 0.2138, 0.1414, 0.7089], ["Ta", 0.9357, 0.6806, 0.8796], ["O", 0.8565, 0.8467, 0.6615], ["Sn", 0.3416, 0.98, 0.6443], ["O", 0.4635, 0.4085, 0.8062], ["O", 0.8189, 0.6535, 0.9634], ["O", 0.4495, 0.2135, 0.8604], ["O", 0.0313, 0.4576, 0.7654], ["O", 0.3797, 0.6592, 0.6117], ["O", 0.8636, 0.6603, 0.6137], ["O", 0.2262, 0.3209, 0.8689], ["Sn", 0.3472, 0.488, 0.6342], ["O", 0.1515, 0.8474, 0.9621], ["Ta", 0.5635, 0.5546, 0.8995], ["O", 0.9816, 0.4958, 0.9628], ["O", 0.4802, 0.9683, 0.6149]]}, "definitions": "The barrier for holes is the channel's valence edge less the insulator's, and that for electrons is the insulator's conduction edge less the channel's. By our own rule, the glass's valence edge passes over one filled level for every 20 anions, which in oxides usually puts it 0.2 to 0.7 eV under the highest, and with nitrogen can put it further. Its conduction edge passes over up to as many empty levels that are spread over fewer than ten atoms.", "run_times": ["r²SCAN and HSE06 on the channel's crystal (4 atoms): 11 s on 16 vCPUs (Intel Xeon).", "melt, quench and vibrations of the glass with PET-MAD, 6 runs (93 atoms): 1,549 to 2,548 s each on 4 vCPUs (AMD EPYC).", "r²SCAN relaxation of the glass in the DFT code, 6 runs (93 atoms): 180 to 453 s each on 16 vCPUs (AMD EPYC, Intel Xeon).", "levels of the glass in the DFT code, once with HSE06 and twice with dielectric-dependent PBE0, 6 runs (93 atoms): 226 to 415 s each on 16 vCPUs (AMD EPYC, Intel Xeon).", "melt and quench of the insulator on the channel with PET-MAD, 10 runs (301 atoms): 1,029 to 1,994 s each on 16 vCPUs (AMD EPYC, Intel Xeon).", "r²SCAN relaxation of the stack in the DFT code, 10 runs (391 atoms): 469 to 1,526 s each on 16 vCPUs (AMD EPYC, Intel Xeon)."]}